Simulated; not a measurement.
{"property": "capture of carriers at a defect's level", "host": "4H-SiC", "formula": "SiC", "space_group": "P6_3mc", "defect": "a vacancy of C", "symbol": "v_C", "level": "(+1/0)", "lies_on": "the quasi-cubic site of C", "series": ["Capture at the levels of v_C in 4H-SiC", "Capture at the (+1/0) level of v_C in 4H-SiC, alone and with a neighbouring defect", "Capture at the (+1/0) level of defects on a site of C in 4H-SiC", "Capture at the (+1/0) level of a vacancy on a group-IV site, in several hosts"], "method": "Every value is calculated by DFT, and not measured, in our plane-wave PAW DFT code. Each is under its method's name: the screened hybrid HSE06; DD-r²SCAN, which is r²SCAN with a share of 1/ε∞ = 0.151 of unscreened exact exchange; the middle-range hybrid HISS; or plain r²SCAN, whose gap is too narrow. The cell has 160 sites, on r²SCAN's lattice, with a shifted 2×2×2 k-mesh and smooth cutoffs centred on 390 eV (HSE06, DD-r²SCAN, HISS and r²SCAN). Each charge's start came from a search of many sites, shapes and spins in r²SCAN and HSE06, on an earlier build. HSE06 relaxed those starts. To find two states that a downhill path joins, one charge's structure is then given the other charge and relaxed. Each method relaxed both states at those spins, and followed each along the line through the minima, with closed shells kept unpolarised. Lower electronic states were searched for at both minima's structures, and not at the other points. The points take a looser SCF tolerance than the default, which moved a test's energy by under 0.2 meV. Where the carrier leaves its orbital on the defect, the difference of the two curves is extended as a straight line. Levels have Kumagai and Oba's correction (Phys. Rev. B 89, 195205), and count from that method's own band edges. The ions beyond the cell are added, as a second vibration that a point charge displaces, to the relaxation energies, Huang–Rhys factors, light, barriers and cross-sections. Cross-sections follow Alkauskas, Yan and Van de Walle (Phys. Rev. B 90, 075202), on each method's anharmonic curves. All take HSE06's electron–phonon coupling with the bands within 26 meV of the edge, uncorrected for the cell's charge, and a point charge's Sommerfeld factor at HSE06's harmonic mean mass. That analysis is by our own code. There is no spin–orbit coupling, dispersion term, vibrational entropy or narrowing of the gap by vibrations.", "lab_check": {"result": "This kind missed most of the marks that were set before it was compared with measurements. Only its levels passed. The figures are HSE06's, mostly for Si, Ge and GaN, and no gate oxide or silicon nitride was checked.", "levels": "Passed in HSE06 and DD-r²SCAN, and missed in the other two. 55 of 57 were found, and missed by 0.13 eV on average (10% of the gap), and by up to 0.67. DD-r²SCAN's missed by 0.13, HISS's by 0.18 and r²SCAN's by 0.28. Differences within a host missed by 0.14 eV, which is 90% of their mean size, though those over 0.2 eV had the right sign in 93% of pairs. The only three in oxides (Ga₂O₃ and ZnO) were all about 0.4 eV too shallow (34 to 71% of their depth). HSE06's gaps of GaN and AlN are 8% too narrow, and the other hybrids' 5 to 16% too wide. Oxides' gaps may be further off.", "relaxation_energies": "Missed. 20 were too large by 0.17 eV on average (53% of the measured mean), as an offset and not a factor, and the other hybrids' were larger still. In GaN about 0.07 eV of that comes from how the measured ones are defined. Changes within a host were good to 28%, and those over 0.1 eV had the right sign in 96% of pairs. Ten phonon energies were 37% too low, largely as they leave out the ions beyond the cell.", "light": "Missed. All 16 energies were too low, by 0.45 eV on average (17%; DD-r²SCAN's missed by 12% and HISS's by 11%) and by up to 1.3 in ZnO, though changes over 0.2 eV within a host all had the right sign. Ten widths in GaN were within 11% on average, but their order was unreliable.", "cross_sections": "Missed badly. 30 of 44 got a value. The 16 that release under three times their relaxation energy were off by a median factor of 10, and by up to 10⁵. The other 14 were off by a median factor of about 6,000, and by up to 10¹⁰ or more, nearly all too low, as were all 7 at attractive centres.", "barriers": "Missed. The cross-sections' own had a value for only 11, which missed by 0.02 eV on average, or as much as their size. Of the 16 classical barriers on the curves, 8 were under 0.1 eV, and the rest were 0.12 to 2.3 eV. So a high barrier or a small cross-section here doesn't show that the real capture is slow."}, "known_error": "A random sample, of 69 levels of 25 defects, was repeated in HSE06 in a cell about twice as large, at one k-point. In gaps over 2 eV the levels moved by 0.3% of the gap on average, the relaxation energies by 1.5% of their mean and the barriers by 5% of theirs. In narrower gaps those were 1.3%, 7% and 27%, the last mostly in a few cases. Cross-sections typically moved under twofold, but at worst by over 10⁵ (in Ge). By the later, fuller set of those repeats, about one in nine distances between the minima, and one in seven Huang–Rhys factors, moved by 10% or more. Searching 26 crossings in all coordinates changed their barriers by about 20% of their mean, and lowered 5 by over 0.1 eV. In a small cell, VASP's HSE06 repeated 172 sums of the two relaxation energies to 0.3% of their mean in the wider gaps, and to 0.5% in the narrower. In one more it ended in another electronic state, and was 55% higher. A barrier that rests on an extended curve is rough. Searching 61 defects again, with three times the random moves, found a lower state at 7 of their 183 stable charges (4%).", "definitions": "Q is the mass-weighted distance along the straight line from the higher charge's minimum (x = 0) to the lower's (x = 1). A charge's relaxation energy is its energy at the other's structure above its own minimum. Its phonon energy is from the cell's curvature along Q about that minimum, and its Huang–Rhys factor counts the phonons in its relaxation. A barrier on the curves is the least classical energy at which the two states meet, with the carrier at its band's edge. Tunnelling or a crossing off the line can make a real activation energy far lower, and a repulsive centre's field adds to it. Marcus's is (released − λ)²/4λ, for the mean relaxation energy λ, where the two are within twofold. A capture is inverted if it releases more than the final charge's relaxation energy. Light's energies are vertical ones, between the level and that band's edge. They're given where they lie in the gap and both charges keep the carrier on the defect, and don't show that it glows. A width is at half height, for a Gaussian. It takes one vibration along the line for all those in the cell, and so is narrower than they would give wherever soft and stiff ones both take part. A cross-section is for direct capture by many phonons alone, into one final structure, and is the coefficient over √(3kT/m), with the density-of-states mass. It leaves out capture through excited or hydrogen-like states, other vibrations, Auger capture and light, so a real one can be far larger. The carrier is taken to be in its band, though many oxides trap holes by themselves. A host's atom between the sites, with an empty site beside it, has sometimes just swung aside by about 1 Å, with its bonds whole. A small v is a vacancy.", "notes_with_values_in_HSE06_unless_they_name_another_method": ["Some of these results are doubtful; see the notes after them."], "band_gap_eV": {"HSE06": 3.14, "DD-r²SCAN": 3.5, "HISS": 3.68, "r²SCAN": 2.61}, "level_above_valence_band_eV": {"HSE06": 1.75, "DD-r²SCAN": 1.99, "HISS": 2.11, "r²SCAN": 1.46}, "distance_between_the_minima_u½Å": {"HSE06": 1.8, "DD-r²SCAN": 1.82, "HISS": 1.87, "r²SCAN": 1.78}, "longest_move_of_an_atom_Å": {"HSE06": 0.16, "DD-r²SCAN": 0.16, "HISS": 0.17, "r²SCAN": 0.16}, "part_of_each_relaxation_energy_from_ions_beyond_the_cell_eV": 0.09, "states": [{"charge": 1, "net_spin_μB": 1, "structure_in_HSE06": "A 4-fold site of C is empty.", "relaxation_energy_eV": {"HSE06": 0.71, "DD-r²SCAN": 0.74, "HISS": 0.8, "r²SCAN": 0.68}, "phonon_energy_meV": {"HSE06": 39, "DD-r²SCAN": 40, "HISS": 41, "r²SCAN": 39}, "Huang_Rhys_factor": {"HSE06": 16.0, "DD-r²SCAN": 17.0, "HISS": 18.0, "r²SCAN": 16.0}}, {"charge": 0, "net_spin_μB": 0, "structure_in_HSE06": "A 4-fold site of C is empty.", "relaxation_energy_eV": {"HSE06": 0.66, "DD-r²SCAN": 0.68, "HISS": 0.73, "r²SCAN": 0.62}, "phonon_energy_meV": {"HSE06": 41, "DD-r²SCAN": 41, "HISS": 42, "r²SCAN": 41}, "Huang_Rhys_factor": {"HSE06": 15.0, "DD-r²SCAN": 15.0, "HISS": 16.0, "r²SCAN": 14.0}}], "electron_capture": {"reaction": "v_C(+1) + e⁻ → v_C(0)", "centre": "attractive", "energy_released_eV": {"HSE06": 1.39, "DD-r²SCAN": 1.51, "HISS": 1.57, "r²SCAN": 1.15}, "barrier_rests_on_an_extended_curve_in": "HSE06, DD-r²SCAN and HISS", "Marcus's_barrier_eV": {"HSE06": 0.18, "DD-r²SCAN": 0.23, "HISS": 0.21, "r²SCAN": 0.1}, "emitted_light_eV": {"HSE06": 0.73, "DD-r²SCAN": 0.83, "HISS": 0.83, "r²SCAN": 0.53}, "its_width_at_0_K_eV": {"HSE06": 0.4, "DD-r²SCAN": 0.41, "HISS": 0.42, "r²SCAN": 0.38}, "absorbed_light_that_frees_the_carrier_eV": {"HSE06": 2.1, "DD-r²SCAN": 2.26, "HISS": 2.37, "r²SCAN": 1.83}, "doubts_on_the_cross_section": "An attractive centre often captures much faster through its hydrogen-like states.", "direct_multiphonon_cross_section_at_300_K_cm²": {"HSE06": 6.9e-18, "DD-r²SCAN": 1.7e-18, "HISS": 2.5e-18, "r²SCAN": 5.2e-17}, "its_range_among_the_hybrids_in_decades": 0.6, "in_HSE06": {"coupling_eV_per_u½Å": 0.0049, "coupling_taken_at": "v_C(0)", "Sommerfeld_factor_at_300_K": 9.5, "coefficient_at_300_K_cm³_per_s": 1.4e-10, "cross_section_cm²": {"150 K": 6.5e-18, "450 K": 1.1e-17}, "its_activation_energy_near_300_K_eV": 0.02}}, "hole_capture": {"reaction": "v_C(0) + h⁺ → v_C(+1)", "centre": "neutral", "energy_released_eV": {"HSE06": 1.75, "DD-r²SCAN": 1.99, "HISS": 2.11, "r²SCAN": 1.46}, "barrier_rests_on_an_extended_curve_in": "r²SCAN", "Marcus's_barrier_eV": {"HSE06": 0.42, "DD-r²SCAN": 0.57, "HISS": 0.59, "r²SCAN": 0.25}, "emitted_light_eV": {"HSE06": 1.04, "DD-r²SCAN": 1.25, "HISS": 1.32, "r²SCAN": 0.78}, "its_width_at_0_K_eV": {"HSE06": 0.44, "DD-r²SCAN": 0.45, "HISS": 0.47, "r²SCAN": 0.43}, "absorbed_light_that_frees_the_carrier_eV": {"HSE06": 2.41, "DD-r²SCAN": 2.67, "HISS": 2.85, "r²SCAN": 2.08}, "direct_multiphonon_cross_section_at_300_K_cm²": {"HSE06": 2.7e-18, "DD-r²SCAN": 1.7e-19, "HISS": 1.2e-19, "r²SCAN": 7.4e-17}, "its_range_among_the_hybrids_in_decades": 1.4, "in_HSE06": {"coupling_eV_per_u½Å": 0.036, "coupling_taken_at": "v_C(+1)", "Sommerfeld_factor_at_300_K": 1.0, "coefficient_at_300_K_cm³_per_s": 2.4e-11, "cross_section_cm²": {"150 K": 1.3e-18, "450 K": 6.9e-18}, "its_activation_energy_near_300_K_eV": 0.05}}, "agreement_between_methods": {"the_level_lies": {"in the gap's upper half": "HSE06, DD-r²SCAN, HISS and r²SCAN"}, "the_lower_barrier_on_the_curves_is": {"the electron's": "HSE06, DD-r²SCAN, HISS and r²SCAN"}, "the_electron's_capture_is": {"inverted": "HSE06, DD-r²SCAN, HISS and r²SCAN"}, "the_hole's_capture_is": {"inverted": "HSE06, DD-r²SCAN, HISS and r²SCAN"}, "range_of_λ_among_the_hybrids_as_percent_of_its_mean": 11}, "atoms_in_HSE06": {"orbital_that_takes_the_carrier": "By Löwdin's projections at x = 0.5 and one k-point, which can make like atoms differ, it has 16% on Si4 (mostly p), 15% on Si3 (mostly p), 15% on Si2 (mostly p) and 14% on Si1 (mostly p), and 7% on the half of the atoms that is furthest from the defect.", "bonds_and_near_distances_that_change_most_Å_from_+1_to_0": ["Si4–Si1 3.035 → 2.725", "Si2–Si3 3.051 → 2.776", "Si1–C4 1.914 → 2.006", "Si4–C1 1.899 → 1.982", "Si2–Si4 3.231 → 3.150", "Si2–C3 1.903 → 1.981", "Si3–C2 1.903 → 1.981", "Si5–C6 1.896 → 1.871", "Si6–C5 1.896 → 1.872"], "shortest_distances_between_a_vacancy's_neighbours_Å": ["Si–Si 3.04 → 2.72 (3.08 in the perfect crystal)", "Si–Si 3.05 → 2.78 (3.08 in the perfect crystal)", "Si–Si 3.18 → 3.11 (3.08 in the perfect crystal)", "Si–Si 3.19 → 3.12 (3.08 in the perfect crystal)", "Si–Si 3.23 → 3.15 (3.08 in the perfect crystal)", "Si–Si 3.23 → 3.15 (3.08 in the perfect crystal)"], "columns": "atom | place at x = 0, in Å from the defect's middle | move to x = 1, in Å | moments at x = 0 and 1, in μB | Bader charges likewise", "nearest_atoms": ["Si1 | -1.58 -0.91 0.55 | 0.04 0.03 -0.15 | 0.12 0.00 | 2.22 2.05", "Si2 | 0.07 1.80 0.70 | 0.10 -0.10 0.02 | 0.13 0.00 | 2.23 2.07", "Si3 | 1.60 -0.84 0.70 | -0.04 0.14 0.02 | 0.14 0.00 | 2.23 2.07", "Si4 | -0.09 -0.05 -1.95 | -0.10 -0.06 0.11 | 0.16 0.00 | 2.25 2.07", "C1 | 1.49 0.86 -2.46 | -0.04 -0.03 0.04 | 0.00 0.00 | -2.80 -2.76", "C2 | 1.51 -2.61 0.00 | -0.02 0.06 0.01 | 0.00 0.00 | -2.80 -2.76", "C3 | -1.50 2.61 0.00 | 0.04 -0.04 0.01 | 0.00 0.00 | -2.81 -2.76", "C4 | -1.51 -0.87 2.46 | 0.02 0.01 -0.06 | 0.00 0.00 | -2.80 -2.75", "C5 | -1.54 -2.68 -0.02 | -0.02 -0.03 -0.01 | 0.03 0.00 | -2.85 -2.87", "C6 | -3.09 0.01 -0.02 | -0.03 0.00 -0.01 | 0.03 0.00 | -2.85 -2.87", "Si5 | -4.63 -0.90 0.63 | 0.00 0.00 -0.01 | 0.01 0.00 | 2.85 2.86", "Si6 | -3.09 -3.56 0.63 | 0.00 0.00 -0.01 | 0.01 0.00 | 2.85 2.86"]}, "curves_in_HSE06": {"columns": "x | Q in u½Å | the cell's energy in eV above its own minimum, of v_C(+1) | of v_C(0). Brackets mark a point that the curve leaves out, as one charge's electrons are changing their state there or before it, and a dash one that wasn't obtained.", "points": ["-2.78 | -5.02 | 3.962 | –", "-1.02 | -1.83 | 0.464 | (1.782)", "-0.48 | -0.86 | 0.135 | 1.164", "0.00 | 0.00 | 0.000 | 0.574", "0.25 | 0.45 | 0.038 | 0.335", "0.50 | 0.90 | 0.153 | 0.154", "0.75 | 1.35 | 0.347 | 0.040", "1.00 | 1.80 | 0.619 | 0.000", "1.47 | 2.65 | 1.347 | 0.159", "1.90 | 3.43 | 2.246 | 0.628", "2.32 | 4.18 | (3.288) | 1.433", "2.72 | 4.90 | – | 2.643"]}, "host_crystal": {"primitive_cell_Å": ["3.0779 0.0000 0.0000", "-1.5390 2.6655 0.0000", "0.0000 0.0000 10.0772"], "supercell_matrix": [[0, 4, 0], [2, -1, -1], [-5, -2, 0]], "nearest_image_Å": 12.3, "means_over_directions_in_r²SCAN": {"optical_permittivity": 6.64, "static_permittivity": 10.0, "mean_longitudinal_optical_phonon_meV": 121}, "masses_of_one_band_and_valley_in_HSE06": {"electron": {"density_of_states": 0.35, "harmonic_mean": 0.34}, "hole": {"density_of_states": 1.6, "harmonic_mean": 0.68}}}, "notes_on_the_results": {"notes_with_values_in_HSE06_unless_they_name_another_method": ["This v_C(0) lies 0.04 eV above the lowest that was found at that charge. The level between the two charges' lowest states is at 1.71 eV from the valence band's edge.", "At the other charge's structure v_C(0) has a lower electronic state than the one whose values are given: by 0.10 eV in DD-r²SCAN (net spin 0 μB), 0.08 eV in HISS (net spin 0 μB) and 0.06 eV in r²SCAN (net spin 0 μB)."]}, "run_times": ["HSE06 relaxation and search for lower electronic states in our DFT code, 3 runs (159 atoms): 23 to 39 s each on one H200.", "HSE06 in our DFT code: both charges' relaxations, the points of both curves, and the searches for lower electronic states (159 atoms): 228 s on one H200.", "HSE06 relaxation of the perfect supercell, and band edges in the primitive cell, in our DFT code (160 atoms): 12 s on one H200.", "HSE06 electron–phonon couplings with the band edges in our DFT code (159 atoms): 89 s on one H200.", "DD-r²SCAN in our DFT code: both charges' relaxations, the points of both curves, and the searches for lower electronic states (159 atoms): 272 s on one H200.", "DD-r²SCAN relaxation of the perfect supercell, and band edges in the primitive cell, in our DFT code (160 atoms): 15 s on one H100.", "HISS in our DFT code: both charges' relaxations, the points of both curves, and the searches for lower electronic states (159 atoms): 249 s on one H200.", "HISS relaxation of the perfect supercell, and band edges in the primitive cell, in our DFT code (160 atoms): 33 s on one H200.", "r²SCAN in our DFT code: both charges' relaxations, the points of both curves, and the searches for lower electronic states (159 atoms): 655 s on 32 vCPUs (AMD EPYC).", "r²SCAN relaxation of the perfect supercell, and band edges in the primitive cell, in our DFT code (160 atoms): 17 s on 32 vCPUs (AMD EPYC)."]}